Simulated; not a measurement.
{"formula": "C18H48Ge4Si", "space_group": "R3", "property": "spin–orbit splittings at the band edges", "method": {"name": "r²SCAN with spin–orbit coupling", "program": "dft", "known_error": "In our tests on 11 semiconductors with no atom heavier than tellurium, r²SCAN's split-off energies were typically 5% under the measured ones (in Carrier and Wei, arXiv:cond-mat/0403409), while its gaps are usually too narrow, and its spin splittings have had only one test against measurement (Sakano et al., arXiv:1205.3005)."}, "notes": ["The bands, and so the gap, were made self-consistent with spin–orbit coupling, with no atom moved.", "Coordinates of k are in the reciprocal axes of the conventional cell.", "The remaining notes are on the crystal's structure and ground state.", "In a crystal of molecules, the gap in r²SCAN+rVV10 was typically 35 to 45% narrower than by G₀W₀ in our tests."], "values": {"r²SCAN_gap_without_the_coupling_eV": 4.99, "r²SCAN_gap_with_the_coupling_eV": 4.96, "valence_top_at": "near k = (1, 0, 0.12)", "conduction_bottom_at": "Γ", "valence_spin_splitting_meV": 45, "conduction_spin_splitting_meV": 0, "conduction_spin_splitting_coefficient_α_eV_Å": "under 0.05"}, "structure": {"cell": {"a": 14.343, "c": 10.739}, "sites": [["Ge", "3a", 0, 0, -0.0012], ["Ge", "9b", 0.0618, 0.8854, 0.09], ["Si", "3a", 0, 0, 0.776], ["C", "9b", 0.0216, 0.1362, 0.7238], ["C", "9b", 0.0323, 0.8686, 0.2694], ["C", "9b", 0.0511, 0.269, 0.0693], ["C", "9b", 0.0534, 0.1646, 0.587], ["C", "9b", 0.078, 0.6724, 0.689], ["C", "9b", 0.1879, 0.4435, 0.421], ["H", "9b", 0.0126, 0.7385, 0.9239], ["H", "9b", 0.0256, 0.6947, 0.0738], ["H", "9b", 0.039, 0.8707, 0.5641], ["H", "9b", 0.0454, 0.2853, 0.9712], ["H", "9b", 0.0542, 0.1118, 0.314], ["H", "9b", 0.063, 0.2436, 0.5653], ["H", "9b", 0.0766, 0.8331, 0.3115], ["H", "9b", 0.0886, 0.1957, 0.7811], ["H", "9b", 0.1015, 0.3455, 0.117], ["H", "9b", 0.1021, 0.4059, 0.7764], ["H", "9b", 0.1144, 0.008, 0.5241], ["H", "9b", 0.1083, 0.3769, 0.396], ["H", "9b", 0.1237, 0.7597, 0.7004], ["H", "9b", 0.1848, 0.1314, 0.2868], ["H", "9b", 0.2007, 0.4361, 0.52], ["H", "9b", 0.1848, 0.7526, 0.3695]], "relaxed_in": "r²SCAN+rVV10", "starting_structure": "a measured one from the Crystallography Open Database"}, "ground_state": {"method": "r²SCAN+rVV10", "program": "dft", "energy_above_hull_meV_per_atom": 68, "magnetic_order": "none"}, "notes_on_the_results": {"notes": ["Without the coupling, neither edge is a threefold level that lies clear of the other bands, so no split-off energy is given.", "Spins at the valence edge: the band's two branches lie 45 meV apart, with their spins along [0 0 1]. The edge is a valley away from the k-points at which time reversal makes them meet, so it has no linear coefficient. Of such points the band comes nearest to the edge at the zone-boundary point k = (0.5, 0.5, 0), 52 meV lower, near which its branches part by 2αk, with α of 0.26 eV Å roughly along [3 −1 −1], 0.05 roughly along [1 2 −1], and next to nothing at right angles to both.", "Spins at the conduction edge: the band's two branches lie within 1 meV of each other. Near Γ they have no splitting that is linear in k, or one with a coefficient under 0.05 eV Å."]}, "run_times": {"this_property": ["r²SCAN single point, 2 runs (71 atoms): 7 s (3×3×3 k-mesh) and 43 s (4×4×4 k-mesh) on 16 vCPUs.", "r²SCAN single point with band energies, 3 runs (71 atoms, 3×3×3 k-mesh): from 23 s (bands at 7 k-points) to 40 s (bands at 39 k-points) on 16 vCPUs (Intel Xeon), summing to 94 s.", "r²SCAN+SOC single point with band energies (71 atoms, 3×3×3 k-mesh, with a search for the band edges over many further k-points): 2.3 min on 16 vCPUs (Intel Xeon).", "Together these used 75 vCPU-minutes."]}}